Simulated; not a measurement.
{"formula": "Ba2YbSbO6", "space_group": "Fm-3m", "property": "orbital make-up of the electronic states", "method": {"name": "r²SCAN, with Löwdin's projections of the states", "program": "our DFT code", "known_error": "In our tests on 61 crystals, our DFT code and VASP agreed within 0.05 eV on a centre and 1 point on a share nine times in ten, but another choice of orbitals often changes a share by 10 to 60% of itself, and typically moves a centre by 0.1 eV, or by 0.3 for an early metal's d and 0.7 for a metal's p."}, "notes": ["Our DFT code projects the states on free atoms' orbitals, made orthogonal by Löwdin's method, and our own script averages over energy, so counts and shares are approximate.", "A shell's centre is the mean energy of the middle 80% of its filled states, over all its element's atoms, and its marks are the means around their 10% and 90% points. Its count includes its share of the bonds, so a formally empty shell has one too.", "What a shell has below the lowest energy that is counted, as in the 2s bands of N, O and F, is left out, so its count can be short.", "Energies are from the valence-band top, and states are counted down to −12 eV, or −17 for Ba 5p and Sb 5s. A shell may have gaps between its marks, so its centre is a mean and needn't be a level. Weight in a distant band can pull a mark far out, and the centre too.", "The shares of the highest filled and the lowest empty state are means over any states that are degenerate with them. Those within 0.3 eV can differ, since a flatter band nearby can outweigh that state.", "The rest of the states lies in shells that aren't named, such as most elements' outer s, or in no orbital, as between the atoms. Most metals' empty p shells aren't projected on, so their neighbours' counts and shares take in part of that weight.", "The empty d shell of Ba is projected on for the shares, and not for the counts.", "The d shells of Ba and Yb are wide enough to take in part of the neighbours' states, so their weight in the filled states can be too high.", "These states are calculated without spin–orbit coupling, which would split Ba 5p, Sb 5p and Yb 4f.", "The remaining notes are on the crystal's structure and ground state.", "r²SCAN binds trivalent Yb too weakly, by about 0.6 eV for each Yb atom beyond its usual error, and divalent YbCl₂ by 0.4, in our tests against measurement. It also puts Yb's filled 4f levels too high, which narrows the gap of a compound of divalent Yb or closes it.", "Beside the open 4f shell of trivalent Ce, Eu or Yb, the gap in r²SCAN usually opens at the 4f levels, and was 4 to 8 times too narrow in our tests on five oxides.", "With spin–orbit coupling a gap in r²SCAN is usually too narrow, so it needn't be nearer the real one than the gap without.", "r²SCAN can choose the wrong magnetic order, or give one to a crystal that really has none."], "caution": "The crystal's structure or ground state is in some doubt; see the notes after the results.", "values": {"filled_shells": {"Ba 5p": {"electrons_per_atom": 5.9, "centre_eV": -11.0, "lower_mark_eV": -11.2, "upper_mark_eV": -10.1}, "Yb 5d": {"electrons_per_atom": 1.4, "centre_eV": -3.08, "lower_mark_eV": -8.6, "upper_mark_eV": -1.8}, "Yb 4f": {"electrons_per_atom": 13.0, "centre_eV": -1.36, "lower_mark_eV": -2.5, "upper_mark_eV": -0.3}, "Sb 5s": {"electrons_per_atom": 0.7, "centre_eV": -7.82, "lower_mark_eV": -8.0, "upper_mark_eV": -7.6}, "Sb 5p": {"electrons_per_atom": 1.1, "centre_eV": -4.6, "lower_mark_eV": -5.1, "upper_mark_eV": -3.8}, "O 2p": {"electrons_per_atom": 5.1, "centre_eV": -2.19, "lower_mark_eV": -5.0, "upper_mark_eV": -0.8}}, "shares_within_0.3_eV_of_the_valence_band_top_percent": {"Yb 4f": 80, "O 2p": 18, "the rest": 1}, "shares_within_0.3_eV_of_the_conduction_band_bottom_percent": {"Yb 4f": 92, "O 2p": 7, "the rest": 1}, "shares_of_the_highest_filled_state_percent": {"Yb 4f": 65, "O 2p": 34, "the rest": 1}, "shares_of_the_lowest_empty_state_percent": {"Yb 4f": 97, "O 2p": 1, "Sb 5s": 1, "the rest": 1}, "other_spins_edge_below_the_valence_band_top_eV": 0.48, "other_spins_edge_above_the_conduction_band_bottom_eV": 3.21, "top_and_bottom_have_opposite_spins": false}, "structure": {"cell": {"a": 8.38}, "sites": [["Ba", "8c", 0.25, 0.25, 0.25], ["Yb", "4a", 0, 0, 0], ["Sb", "4b", 0.5, 0.5, 0.5], ["O", "24e", 0.2622, 0, 0]], "relaxed_in": "r²SCAN", "starting_structure": "a measured one from the Crystallography Open Database"}, "ground_state": {"method": "r²SCAN", "program": "our DFT code", "energy_above_hull_meV_per_atom": 0, "magnetic_order": "ferromagnetic", "kind_of_order_is_decided_in_this_method": false}, "notes_on_the_results": {"notes": ["The highest energy at which Ba 5p holds most of the states is −10.78 eV, and the next band begins 2.45 eV above that.", "The remaining notes are on the crystal's structure and ground state.", "The magnetic order is undecided, since the lowest states are too close to rank with confidence."]}, "run_times": {"this_property": ["Our DFT code, r²SCAN single point with density of states, 2 runs (10 atoms, 6×6×6 k-mesh, 12×12×12 k-mesh for the density of states, spin-polarised): 30 to 37 s each on 16 vCPUs (AMD EPYC).", "Of these, the runs added for the analysis of the shells (methods run: r²SCAN) used 9.9 vCPU-minutes.", "Of these, the runs added for the analysis of the band edges (methods run: r²SCAN) used 8.0 vCPU-minutes.", "A calculation may also rest on runs that weren't added for it."]}}